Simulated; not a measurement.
{"formula": "Ba2AgF8", "space_group": "Immm", "property": "infrared spectrum", "method": {"name": "r²SCAN, from the harmonic vibrations at Γ and the Born charges, with those charges from Berry phases, and with the electronic permittivity in HSE06", "program": "dft", "known_error": "In our tests of r²SCAN on 200 measured infrared and Raman lines of 41 crystals, half of the frequencies were within 1.6% and nine in ten within 7%, soft ones worst, but no intensity was compared with a measurement; none of those tests was on a magnet."}, "notes": ["In our tests HSE06's electronic permittivity was 5% below the measured one in MnO, and 7 to 25% below PBEsol+U's in four oxides.", "By symmetry, the optical modes are 5Ag + 2B1g + 3B2g + 5B3g, seen in Raman spectra alone; 5B1u + 5B2u + 4B3u, seen in infrared spectra alone; and Au, seen in neither.", "Only a few kinds of bond are examined in naming a mode's motion, so it may also stretch others.", "The magnetic order has less symmetry than the atoms, and the modes are averaged over its domains, so any splitting that it causes is left out.", "The lines are at their harmonic, transverse frequencies. Stability away from Γ wasn't calculated. Intensities are areas, averaged over directions and for a mole of the formula as it's written. A relative one has the largest as 100, and is null where symmetry forbids the line. Brackets give the direction of the field that is absorbed. Only the main shares of the kinetic energy are given.", "The remaining notes are on the crystal's structure and ground state.", "Where the moments lie on non-metals, the gap in r²SCAN can be far narrower than a hybrid functional's.", "r²SCAN can choose the wrong magnetic order, or give one to a crystal that really has none."], "caution": "Some of these results are doubtful; see the notes after them.", "structure": {"cell": {"a": 4.692, "b": 5.313, "c": 13.539}, "sites": [["Ag", "2a", 0, 0, 0], ["Ba", "4i", 0, 0, 0.3189], ["F", "4h", 0, 0.1891, 0.5], ["F", "4j", 0.5, 0, 0.2204], ["F", "8l", 0, 0.2412, 0.1072]], "relaxed_in": "r²SCAN", "starting_structure": "a calculated one from the Alexandria database"}, "values": {"infrared_active_lines": 14, "strongest_line_cm-1": 200, "its_intensity_km_per_mol": 352, "total_intensity_km_per_mol": 1872, "highest_polar_longitudinal_frequency_cm-1": 606, "lines": [{"frequency_cm-1": 55, "symmetry": "B2u (∥ b)", "relative_intensity": 0, "raman_active": false, "kinetic_energy": "F 71%, Ag 24%"}, {"frequency_cm-1": 78, "symmetry": "B3g", "relative_intensity": null, "raman_active": true, "kinetic_energy": "F 94%", "motion": "turns AgF₄ groups"}, {"frequency_cm-1": 78, "symmetry": "B1g", "relative_intensity": null, "raman_active": true, "kinetic_energy": "F 100%"}, {"frequency_cm-1": 80, "symmetry": "B3u (∥ a)", "relative_intensity": 15, "raman_active": false, "kinetic_energy": "Ba 40%, Ag 39%, F 21%"}, {"frequency_cm-1": 94, "symmetry": "B2g", "relative_intensity": null, "raman_active": true, "kinetic_energy": "Ba 97%"}, {"frequency_cm-1": 100, "symmetry": "B2u (∥ b)", "relative_intensity": 13, "raman_active": false, "kinetic_energy": "F 51%, Ba 35%"}, {"frequency_cm-1": 107, "symmetry": "B1u (∥ c)", "relative_intensity": 22, "raman_active": false, "kinetic_energy": "Ba 37%, Ag 35%, F 28%", "motion": "shifts AgF₄ groups"}, {"frequency_cm-1": 107, "symmetry": "B3g", "relative_intensity": null, "raman_active": true, "kinetic_energy": "Ba 88%"}, {"frequency_cm-1": 126, "symmetry": "Ag", "relative_intensity": null, "raman_active": true, "kinetic_energy": "Ba 98%"}, {"frequency_cm-1": 144, "symmetry": "B3u (∥ a)", "relative_intensity": 21, "raman_active": false, "kinetic_energy": "F 71%, Ag 29%"}, {"frequency_cm-1": 174, "symmetry": "B2g", "relative_intensity": null, "raman_active": true, "kinetic_energy": "F 100%", "motion": "turns AgF₄ groups"}, {"frequency_cm-1": 199, "symmetry": "Ag", "relative_intensity": null, "raman_active": true, "kinetic_energy": "F 99%"}, {"frequency_cm-1": 200, "symmetry": "B3u (∥ a)", "relative_intensity": 79, "raman_active": false, "kinetic_energy": "F 91%"}, {"frequency_cm-1": 200, "symmetry": "B2u (∥ b)", "relative_intensity": 100, "raman_active": false, "kinetic_energy": "F 92%"}, {"frequency_cm-1": 207, "symmetry": "B3g", "relative_intensity": null, "raman_active": true, "kinetic_energy": "F 96%"}, {"frequency_cm-1": 213, "symmetry": "B1u (∥ c)", "relative_intensity": 94, "raman_active": false, "kinetic_energy": "F 89%"}, {"frequency_cm-1": 217, "symmetry": "B1g", "relative_intensity": null, "raman_active": true, "kinetic_energy": "F 100%"}, {"frequency_cm-1": 220, "symmetry": "B2u (∥ b)", "relative_intensity": 8, "raman_active": false, "kinetic_energy": "F 86%", "motion": "bends AgF₄ groups"}, {"frequency_cm-1": 221, "symmetry": "B2g", "relative_intensity": null, "raman_active": true, "kinetic_energy": "F 97%"}, {"frequency_cm-1": 234, "symmetry": "Au", "relative_intensity": null, "raman_active": false, "kinetic_energy": "F 100%", "motion": "bends AgF₄ groups"}, {"frequency_cm-1": 261, "symmetry": "Ag", "relative_intensity": null, "raman_active": true, "kinetic_energy": "F 99%", "motion": "bends AgF₄ groups"}, {"frequency_cm-1": 264, "symmetry": "B3g", "relative_intensity": null, "raman_active": true, "kinetic_energy": "F 98%"}, {"frequency_cm-1": 268, "symmetry": "B1u (∥ c)", "relative_intensity": 21, "raman_active": false, "kinetic_energy": "F 93%"}, {"frequency_cm-1": 283, "symmetry": "B3u (∥ a)", "relative_intensity": 8, "raman_active": false, "kinetic_energy": "F 89%", "motion": "bends AgF₄ groups"}, {"frequency_cm-1": 300, "symmetry": "B1u (∥ c)", "relative_intensity": 0, "raman_active": false, "kinetic_energy": "F 88%", "motion": "bends AgF₄ groups"}, {"frequency_cm-1": 350, "symmetry": "Ag", "relative_intensity": null, "raman_active": true, "kinetic_energy": "F 99%"}, {"frequency_cm-1": 454, "symmetry": "B3g", "relative_intensity": null, "raman_active": true, "kinetic_energy": "F 100%", "motion": "stretches Ag–F antisymmetrically"}, {"frequency_cm-1": 503, "symmetry": "Ag", "relative_intensity": null, "raman_active": true, "kinetic_energy": "F 100%", "motion": "stretches Ag–F symmetrically"}, {"frequency_cm-1": 556, "symmetry": "B2u (∥ b)", "relative_intensity": 77, "raman_active": false, "kinetic_energy": "F 73%, Ag 27%", "motion": "stretches Ag–F antisymmetrically"}, {"frequency_cm-1": 580, "symmetry": "B1u (∥ c)", "relative_intensity": 74, "raman_active": false, "kinetic_energy": "F 74%, Ag 26%", "motion": "stretches Ag–F antisymmetrically"}]}, "ground_state": {"method": "r²SCAN", "program": "dft", "energy_above_hull_meV_per_atom": 40, "magnetic_order": "antiferromagnetic"}, "notes_on_the_results": {"notes": ["The second strongest line, at 213 cm⁻¹, is 94% as strong as the strongest, so a small error could make them change places.", "The Born charges, as means over directions and each element's atoms, are 2.25 for Ag, 2.72 for Ba and −0.96 for F. A line's dipole needn't follow from the mean Born charges, since their principal values run from 1.07 to 2.85 for Ag and from −1.67 to −0.42 for F.", "The remaining notes are on the crystal's structure and ground state.", "Started from a learned potential's guess instead, DFT relaxes the crystal into another form, with space group C2/m and 15.28 Å³ per atom, which is 29 meV per atom lower, and which the energy above the hull doesn't count."]}, "run_times": {"this_property": ["r²SCAN finite-difference Γ-point phonons with their ground state (22 atoms, 72 k-points, spin-polarised): 8.0 min on 16 vCPUs (AMD EPYC).", "r²SCAN single point with Berry-phase polarisation, 20 runs (22 atoms, 196 k-points, spin-polarised): 27 to 65 s each on 16 vCPUs (AMD EPYC), summing to 17 min.", "HSE06 single point (22 atoms, 30 k-points, spin-polarised): 82 s on 16 vCPUs (AMD EPYC).", "HSE06 DFPT permittivity and Born charges with their ground state (22 atoms, 30 k-points, further k-points of its own for the field's response, spin-polarised): 7.9 min on 32 vCPUs (AMD EPYC).", "Together these used 11 vCPU-hours."]}}